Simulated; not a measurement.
{"formula": "YMnPt6", "space_group": "P4/mmm", "property": "orbital make-up of the electronic states", "method": {"name": "r²SCAN, with Löwdin's projections of the states", "program": "our DFT code", "known_error": "In our tests on 61 crystals, our DFT code and VASP agreed within 0.05 eV on a centre and 1 point on a share nine times in ten, but another choice of orbitals often changes a share by 10 to 60% of itself, and typically moves a centre by 0.1 eV, or by 0.3 for an early metal's d and 0.7 for a metal's p."}, "notes": ["Our DFT code projects the states on free atoms' orbitals, made orthogonal by Löwdin's method, and our own script averages over energy, so counts and shares are approximate.", "A shell's centre is the mean energy of the middle 80% of its filled states, over all its element's atoms, and its marks are the means around their 10% and 90% points. Its count includes its share of the bonds, so a formally empty shell has one too.", "Energies are from the Fermi level, and states are counted down to −12 eV, or −17 for Y 4d. A shell may have gaps between its marks, so its centre is a mean and needn't be a level. Weight in a distant band can pull a mark far out, and the centre too.", "Densities of states are of both spins, and are converged to about 5%, except beside narrow peaks and in dips. Those at the Fermi level are averaged over about 0.1 eV, so beside a steep edge they take in its tail.", "The rest of the states lies in shells that aren't named, such as most elements' outer s, or in no orbital, as between the atoms. Most metals' empty p shells aren't projected on, so their neighbours' counts and shares take in part of that weight.", "The d shell of Y is wide enough to take in part of the neighbours' states, so its weight in the filled states and at the Fermi level can be too high.", "These states are calculated without spin–orbit coupling, which would split Pt 5d.", "The remaining notes are on the crystal's structure and ground state.", "r²SCAN can give a metal moments that are too large, or that the real one lacks, and can choose the wrong order."], "caution": "The crystal's structure or ground state is in some doubt; see the notes after the results.", "structure": {"cell": {"a": 4.011, "c": 8.011}, "sites": [["Y", "1a", 0, 0, 0], ["Mn", "1b", 0, 0, 0.5], ["Pt", "1c", 0.5, 0.5, 0], ["Pt", "1d", 0.5, 0.5, 0.5], ["Pt", "4i", 0, 0.5, 0.2639]], "relaxed_in": "r²SCAN", "starting_structure": "a calculated one from the Alexandria database"}, "values": {"filled_shells": {"Y 4d": {"electrons_per_atom": 2.2, "centre_eV": -3.4, "lower_mark_eV": -5.8, "upper_mark_eV": -0.7}, "Mn 3d": {"electrons_per_atom": 5.5, "centre_eV": -2.85, "lower_mark_eV": -5.2, "upper_mark_eV": -1.0}, "Pt 5d": {"electrons_per_atom": 9.0, "centre_eV": -3.22, "lower_mark_eV": -5.5, "upper_mark_eV": -1.0}}, "states_at_the_fermi_level_per_eV_per_atom": 0.83, "mean_states_per_eV_per_atom_in_ranges_from_the_fermi_level": {"−1.5 to 0 eV": 0.98, "−0.3 to 0 eV": 0.84, "0 to 0.3 eV": 0.69, "0 to 1.5 eV": 0.25}, "shares_at_the_fermi_level_percent": {"Pt 5d": 78, "Y 4d": 5, "Mn 3d": 4, "the rest": 13}, "states_at_the_fermi_level_per_eV_per_atom_of_its_element": {"Y 4d": 0.3, "Mn 3d": 0.26, "Pt 5d": 0.87}}, "ground_state": {"method": "r²SCAN", "program": "our DFT code", "energy_above_hull_meV_per_atom": 24, "magnetic_order": "ferromagnetic", "kind_of_order_is_decided_in_this_method": false}, "notes_on_the_results": {"notes": ["Within 1.5 eV of the Fermi level the density of states, per eV and atom and averaged over about 0.1 eV, is highest (1.30) at −1.15 eV. Within 1.5 eV of the Fermi level it is lowest (0.069) at +0.95 eV.", "The remaining notes are on the crystal's structure and ground state.", "The magnetic order is undecided, since the lowest states are too close to rank with confidence."]}, "run_times": {"this_property": ["Our DFT code, r²SCAN single point with density of states (8 atoms, 405 k-points, 2,048-point k-mesh for the density of states, spin-polarised): 20 s on 16 vCPUs (AMD EPYC)."]}}